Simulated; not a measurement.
{"formula": "Nb4ZnC2Sb", "space_group": "P-6m2", "property": "plasma frequency and Fermi velocity", "method": {"name": "r²SCAN", "program": "The DFT code and BoltzTraP2 26.3.1", "known_error": "In our tests on 28 metals, its plasma frequencies missed the measured ones by 13% in the median and were mostly too high, most of all in the magnets Fe and FeSn, at 1.7 and 2.6 times the measured."}, "notes": ["BoltzTraP2 interpolated the bands from 132 irreducible k-points. The sums over the Fermi surface are at 300 K, without spin–orbit coupling. The plasma frequency is Drude's, unscreened. All electrons are taken to have one mean free path λ, which isn't calculated. Correlations that make electrons heavier are left out."], "values": {"plasma_frequency_eV": 3.03, "rms_fermi_velocity_1e5_m_per_s": 3.69, "resistivity_times_mean_free_path_1e-16_ohm_m2": 21.7, "lowest_plasma_frequency_eV": 2.96, "highest_plasma_frequency_eV": 3.17, "resistivity_times_mean_free_path_along_best_axis_1e-16_ohm_m2": 18.9, "resistivity_times_mean_free_path_along_worst_axis_1e-16_ohm_m2": 23.5}, "structure": {"cell": {"a": 3.256, "c": 13.242}, "sites": [["Nb", "2g", 0, 0, 0.336], ["Nb", "2h", "1/3", "2/3", 0.1617], ["Zn", "1a", 0, 0, 0], ["C", "2i", "2/3", "1/3", 0.2464], ["Sb", "1d", "1/3", "2/3", 0.5]], "relaxed_in": "r²SCAN", "starting_structure": "a calculated one from the Open Quantum Materials Database"}, "ground_state": {"method": "r²SCAN", "program": "dft", "energy_above_hull_meV_per_atom": 107, "magnetic_order": "none"}, "notes_on_the_results": {"notes": ["The plasma frequency is 2.96 eV in the ab plane and 3.17 along c, with a root mean square of 3.03. On their own k-mesh, these sums have 0.39 states per eV and atom at the Fermi level.", "The resistivity times λ is 23.5 × 10⁻¹⁶ Ω m² in the ab plane and 18.9 along c, with a harmonic mean of 21.7."]}, "run_times": {"this_property": ["r²SCAN single point with band energies, 2 runs (8 atoms, 432 k-points): 36 s (bands at 72 k-points) and 47 s (bands at 132 k-points) on 4 vCPUs (Intel Xeon).", "r²SCAN single point with band energies (8 atoms, 432 k-points, bands at 320 k-points): 16 s on 16 vCPUs (Intel Xeon).", "BoltzTraP2, band interpolation and Boltzmann transport, 2 runs (8 atoms, 4 bands): 5 s (72 irreducible k-points) and 5 s (132 irreducible k-points) on 4 vCPUs (AMD EPYC).", "Together these used 10 vCPU-minutes."]}}